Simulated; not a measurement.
{"formula": "CuMg2InS4", "space_group": "I-42m", "property": "vacancy", "of": {"defect": "In vacancy", "ends_as": "Cu on In's site beside a vacancy of Cu", "charge": 0}, "method": {"name": "r²SCAN supercell, relaxed in a fixed cell", "program": "dft", "known_error": "In 25 pure metals the vacancy's energy was 0.3 eV from the measured one on average and up to 1.1 eV off, and five vacancies other than O's in compounds with a gap were 0.2 to 1.1 eV too low; no alloy or metallic compound was checked, and of magnetic compounds only two oxides, whose O vacancies were 0.3 and 0.9 eV too high."}, "notes": ["It is in a supercell of 64 atoms that repeats every 11.2 Å.", "In the compound the chemical potential of In is at most its element's, and wherever it is lower, the vacancy costs less by as much.", "This functional tends to spread holes that may really be localised, with a distortion and a deep level, and no starting structure was made to localise a single one.", "Only the neutral defect was calculated, though in a crystal with a gap a charged one may cost less.", "The remaining notes are on the crystal's structure and ground state.", "r²SCAN puts Cu's and Ag's filled d levels too high, so such a compound's gap is typically 0.6 to 1.1 eV too narrow, and can close."], "caution": "Some of these results are doubtful; see the notes after them.", "structure": {"cell": {"a": 5.609, "c": 11.159}, "sites": [["Cu", "2a", 0, 0, 0], ["Mg", "4d", 0, 0.5, 0.25], ["In", "2b", 0, 0, 0.5], ["S", "8i", 0.2385, 0.2385, 0.1223]], "relaxed_in": "r²SCAN", "starting_structure": "a calculated one, made by putting other elements into a structure from the Materials Project or the Crystallography Open Database and relaxing it with the learned potential PET-OMat"}, "values": {"formation_energy_with_its_atom_put_in_its_element_eV": 3.41, "the_same_with_no_atom_moved_eV": 4.93, "element_as": "tetragonal In (space group I4/mmm)", "change_of_net_moment_muB": null}, "ground_state": {"method": "r²SCAN", "program": "dft", "energy_above_hull_meV_per_atom": 28, "magnetic_order": "none"}, "notes_on_the_results": {"notes": ["Relaxing moves the nearest atoms: 4 S by 0.12 to 0.31 Å inwards. One Cu atom moves into the empty site and leaves its own, so the defect is an antisite beside a vacancy of Cu. The distances that shorten by 0.4 Å or more, to under 3.6 Å, are 1 Cu–S from 6.19 to 2.30 Å and 2 Cu–S from 4.68 to 2.34 Å.", "It has no moment in this cell, where both spins share an odd number of electrons equally, though a lone vacancy would have at least one unpaired. A state with 3.0 μB lies 0.17 eV lower in this cell. It was set aside, since it lies higher once each has its estimated correction for band filling. That estimate is rough for such a vacancy, so its moment is unsure. The crystal's gap in r²SCAN is 1.53 eV, and the vacancy leaves 3.0 holes in the valence band or near it. Electrons or holes crowd the band of so small a cell, and an estimate of that, 0.63 eV, has been taken off the energy. Even so, the vacancy's energy can lie 0.5 eV from a lone one's.", "A learned potential (PET-OMat) gave DFT its first guess. It also pushed the atoms around this vacancy to look for other minima, and the lowest that it reached in that way led DFT to a higher form. Three further starting structures for DFT had a new bond between two of the vacancy's anions, or one anion moved into the empty site. Those gave no clearly lower form. The potential also relaxed nearby atoms of other elements into the empty site. Only its lowest result was a further starting structure for DFT, with one Cu moved in from 4.0 Å away. That led to the lowest form. No run began with a new bond between the anions around the site that the Cu left, which might lower the form with the moved Cu. A form with the site still empty could persist behind a barrier, which wasn't calculated. Such a search can miss a still lower form. Also relaxed: the same site from its first guess, 1.12 eV higher (its largest move is Cu's 0.11 Å); the same site from a pushed guess, 1.34 eV higher (its largest move is S's 1.01 Å and its shortest new contact is S–S at 2.13 Å). Part of that comparison is only on the relaxation's coarser k-points."]}, "run_times": {"this_property": ["The learned potential PET-OMat, relaxations of a supercell with a vacancy (63 atoms, 1 defect position): 25 s on 16 vCPUs (Intel Xeon).", "r²SCAN relaxation in a fixed cell, 10 runs (63 atoms, 9 k-points): from 26 s (5 steps) to 2.9 min (13 steps) on 16 vCPUs, summing to 10 min.", "r²SCAN single point, 16 runs (63 atoms, spin-polarised): from 17 s to 3.1 min (both of those: 9 k-points) on 16 vCPUs, summing to 14 min.", "r²SCAN single point, 2 runs (8 atoms): 6 s (72 k-points) and 8 s (128 k-points) on 4 vCPUs (Intel Xeon).", "r²SCAN relaxation in a fixed cell, 2 runs (9 k-points): 78 s (64 atoms, 5 steps) and 3.8 min (63 atoms, 4 steps) on 4 vCPUs (Intel Xeon).", "r²SCAN relaxation in a fixed cell (63 atoms, 9 k-points, spin-polarised, 4 steps): 5.7 min on 16 vCPUs (Intel Xeon).", "r²SCAN single point, 6 runs (63 atoms): from 2.0 min (9 k-points) to 8.2 min (9 k-points, spin-polarised) on 4 vCPUs (Intel Xeon), summing to 25 min.", "Together these used 10 vCPU-hours.", "Its runs, timed or not, include those on the perfect crystal, but not any shared ones behind its element's energy.", "Besides those, the learned potential PET-OMat, relaxations with an atom of another element moved into the empty site: 3 min on 16 vCPUs (Intel Xeon), for 64 vacancies at once."]}}